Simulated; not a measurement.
{"formula": "Rb2CrF5", "space_group": "Pnma", "property": "magnetic ground state among collinear orders", "method": {"name": "r²SCAN+U (U = 1 eV on Cr)", "program": "dft", "known_error": "On oxides and halides with a U in our tests, it told rightly whether a magnet has a net moment or is an antiferromagnet in 158 of 184, missed measured ordered moments by 0.3 μB on average, and gave an order to 10 of 11 that really have none. Its competing phases and elements may have used one too. Put on one zero, their energies agreed within 0.13 meV per atom in nine of ten, but about one magnetic run in fifty ended in another state."}, "notes": ["The moments are spins alone, and a site's is that within a sphere whose radius is about 0.4 of its atom's shortest bond.", "In our tests on five chlorides and bromides, the gap in r²SCAN with a U was up to 1.5 eV too narrow. We have tested no fluoride, whose gap may be several eV too narrow."], "caution": "Some of these results are doubtful; see the notes after them.", "values": {"magnetic_order": "antiferromagnetic", "kind_of_order_is_decided_in_this_method": true, "net_moment_μB_per_formula_unit": 0.0, "site_moments_μB": {"Cr": [2.37, -2.37]}, "list_of_orders": [{"order": "the ground state's order (spins opposed in all of the Cr–Cr pairs at 4.00 Å and none at 5.86 Å)", "energy_meV_per_magnetic_atom": -8.4}, {"order": "spins opposed in all of the Cr–Cr pairs at 4.00 Å and half at 5.86 Å", "energy_meV_per_magnetic_atom": -8.3}, {"order": "spins opposed in all of the Cr–Cr pairs at 4.00 Å and all at 5.86 Å", "energy_meV_per_magnetic_atom": -8.3}, {"order": "spins opposed in half of the Cr–Cr pairs at 4.00 Å and none at 5.86 Å", "energy_meV_per_magnetic_atom": -4.3}, {"order": "parallel spins", "energy_meV_per_magnetic_atom": 0}]}, "structure": {"cell": {"a": 7.483, "b": 5.75, "c": 11.996}, "sites": [["Rb", "4c", 0.0103, 0.25, 0.2243], ["Rb", "4c", 0.352, 0.25, 0.9162], ["Cr", "4c", 0.3424, 0.25, 0.5618], ["F", "4a", 0, 0, 0], ["F", "4c", 0.2126, 0.25, 0.4235], ["F", "4c", 0.4863, 0.25, 0.6905], ["F", "8d", 0.1955, 0.0137, 0.6181]], "relaxed_in": "r²SCAN+U (U = 1 eV on Cr)", "starting_structure": "a measured one from the Crystallography Open Database"}, "ground_state": {"method": "r²SCAN+U", "program": "dft", "energy_above_hull_meV_per_atom": 0}, "notes_on_the_results": {"notes": ["By their coarse meshes of k-points, the list's energies can be several meV off.", "Spins are opposed in all of the Cr–Cr pairs at 4.00 Å and in none at 5.75 Å. The spins form alternating (010) layers, 2.9 Å apart. The pairs that F bridges at over 140° are Cr–F–Cr at 4.00 Å (180°), all opposed.", "This is the lowest state found from 11 collinear starts. The list's distances and energies, per Cr, are from rougher runs with fewer k-points, on the structure relaxed from parallel spins. With the full k-points, and relaxed only where that promised a gain, this state lies 8.3 meV per Cr below parallel spins. Relaxing this order promised next to no gain, so its structure is the one to which the parallel start relaxed. The list leaves out further states, from −4.2 up."]}}